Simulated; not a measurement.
{"formula": "Zr2Ru12Si7", "space_group": "P-6", "property": "Mössbauer parameters", "of": {"nucleus": "99Ru"}, "method": {"name": "r²SCAN", "program": "dft", "known_error": "In our tests its isomer shifts missed 11 measured ones by 0.06 mm/s on average, of a range of 1.9."}, "notes": ["The parameters are for atoms at rest. Velocities are for the γ ray of 89.4 keV. The coupling is eQVzz, for the excited level's tabulated quadrupole moment Q of +231 mb (Stone, IAEA, INDC(NDS)-0833, 2021). A site's number counts its element's sites in the structure's order.", "The isomer shift is against Ru metal, from the density at the nucleus by a straight line that is fitted to the measured shifts of 11 sites. Four of those are complex ions, which we calculated in salts of our own choice. We haven't compared this nucleus's calculated couplings with measured ones.", "Where the asymmetry is near 1, the signs and Vzz's axis say little."], "values": {"sites": {"Ru1": {"isomer_shift_mm_per_s": -0.21, "quadrupole_coupling_mm_per_s": 0.17, "Vzz_1e21_V_per_m2": 2.2, "asymmetry": 0.78, "Vzz_axis": "at right angles to c"}, "Ru2": {"isomer_shift_mm_per_s": -0.13, "quadrupole_coupling_mm_per_s": 0.33, "Vzz_1e21_V_per_m2": 4.29, "asymmetry": 0.56, "Vzz_axis": "at right angles to c"}, "Ru3": {"isomer_shift_mm_per_s": -0.21, "quadrupole_coupling_mm_per_s": 0.53, "Vzz_1e21_V_per_m2": 6.82, "asymmetry": 0.8, "Vzz_axis": "at right angles to c"}, "Ru4": {"isomer_shift_mm_per_s": -0.49, "quadrupole_coupling_mm_per_s": 0.64, "Vzz_1e21_V_per_m2": 8.3, "asymmetry": 0.87, "Vzz_axis": "at right angles to c"}}, "mean_isomer_shift_mm_per_s": -0.26}, "structure": {"cell": {"a": 9.446, "c": 3.887}, "sites": [["Zr", "1a", 0, 0, 0], ["Zr", "1d", "1/3", "2/3", 0.5], ["Ru", "3j", 0.0967, 0.3943, 0], ["Ru", "3j", 0.3872, 0.2107, 0], ["Ru", "3k", 0.0503, 0.7699, 0.5], ["Ru", "3k", 0.5548, 0.1223, 0.5], ["Si", "1e", "2/3", "1/3", 0], ["Si", "3j", 0.081, 0.6293, 0], ["Si", "3k", 0.2656, 0.0429, 0.5]], "relaxed_in": "r²SCAN", "starting_structure": "a calculated one from the Alexandria database"}, "ground_state": {"method": "r²SCAN", "program": "dft", "energy_above_hull_meV_per_atom": 70, "magnetic_order": "none"}, "notes_on_the_results": {"notes": ["By Löwdin's projections, Ru2's d orbitals hold 7.43 electrons, and dxy + dx²−y² − (dxz + dyz)/2 − dz² is +0.06, with z along the axis of Vzz; Ru3's d orbitals hold 7.44 electrons, and dxy + dx²−y² − (dxz + dyz)/2 − dz² is −0.06, with z along the axis of Vzz; Ru4's d orbitals hold 7.35 electrons, and dxy + dx²−y² − (dxz + dyz)/2 − dz² is +0.07, with z along the axis of Vzz. These counts move charge from anions to cations, so they compare only between sites with like neighbours, and to about 0.03 electron. A positive imbalance makes Vzz more positive, but uneven p orbitals, which aren't counted, often outweigh it."]}, "run_times": {"this_property": ["r²SCAN single point with electric field gradients, 2 runs (21 atoms): 25 s (351 k-points) and 32 s (784 k-points) on 16 vCPUs (AMD EPYC).", "r²SCAN single point (21 atoms, 351 k-points): 29 s on 16 vCPUs (AMD EPYC).", "Together these used 23 vCPU-minutes."]}}